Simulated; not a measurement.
{"formula": "Li2MoO4", "space_group": "R-3", "property": "sound speeds, the Debye temperature, and rough estimates of the thermal conductivity", "method": {"name": "Christoffel's equation for sound, starting from the crystal as relaxed in MS2", "program": "VASP 6.6.1", "run_in": "MS2", "by_quantity": ["Debye temperature, longitudinal speed of sound, transverse speed of sound: MS2, from the elastic constants"], "in_general": "The elastic constants, from strained cells in the ground state's own method, give the speeds and the Debye temperature. Cahill's model gives the conductivity of a glass, and Slack's formula a rough one for the crystal, with no scattering calculated and the anharmonicity guessed from Poisson's ratio. In our test on 51 measured crystals, with r²SCAN's elastic constants, Slack's was typically off by a factor of 2.6, either way. The ground state's own program gives the stresses. Our own scripts fit the elastic constants to them, and apply the published formulas."}, "caution": "Some of these results are doubtful; see the notes after them.", "values": {"longitudinal_sound_speed_of_a_polycrystal_in_km/s": 4.81, "shear_sound_speed_of_a_polycrystal_in_km/s": 2.42, "Debye_mean_of_the_sound_speeds_in_km/s": 2.69, "highest_sound_speed_in_any_direction_in_km/s": 5.46, "lowest_sound_speed_in_any_direction_in_km/s": 2.18, "acoustic_impedance_of_a_polycrystal_in_MRayl": 14.8, "Debye_temperature_from_the_elastic_constants_in_K": 337, "least_lattice_thermal_conductivity_at_300_K_by_Cahill's_model_in_W/(m_K)": 0.86, "lattice_thermal_conductivity_at_300_K_by_Slack's_formula_in_W/(m_K)": 0.5}, "structure": {"cell": {"a": 14.299, "c": 9.521}, "sites": [["Li", "18f", 0.0189, 0.2114, 0.4138], ["Li", "18f", 0.0224, 0.2139, 0.0848], ["Mo", "18f", 0.0189, 0.2145, 0.7495], ["O", "18f", 0.0011, 0.3281, 0.748], ["O", "18f", 0.087, 0.2129, 0.5951], ["O", "18f", 0.0892, 0.2148, 0.9032], ["O", "18f", 0.098, 0.2089, 0.2495]], "relaxed_in": "MS2", "starting_structure": "a measured one from the Crystallography Open Database"}, "notes_on_the_results": {"notes": ["Sound, from the elastic constants by VASP's MS2: in a polycrystal 4.81 km/s lengthwise and 2.42 in shear, from a bulk modulus of 47.1 GPa, a shear modulus of 18.1 GPa and a density of 3.08 g/cm³. Its acoustic impedance is 14.8 MRayl.", "The three waves' speeds in km/s are 4.78, 2.33 and 2.18 along a; 5.46, 2.33 and 2.33 along c. Over all directions they range from 2.18 to 5.46.", "Debye temperature: 337 K, from a mean speed of 2.69 km/s, which is over the single crystal's directions and weights the slowest waves most.", "Cahill's model gives 0.86 W/(m K) at 300 K for the conductivity that its lattice would have as a glass, which is roughly the least that it could have.", "Slack's formula gives 0.49 W/(m K) at 300 K, for 42 atoms in the primitive cell and a Grüneisen parameter of 1.97, which is only guessed from Poisson's ratio, 0.33. No scattering of phonons was calculated. That is under the value for a glass, so one of the two estimates has failed here."]}, "run_times": {"this_calculation": ["The learned potential PET-OMat, finite-difference Hessian to precondition DFT's relaxation, 5 runs (42 atoms): 18 to 22 s each on 4 vCPUs, summing to 98 s.", "VASP, MS2 relaxation in a fixed cell for the elastic constants, 4 runs (42 atoms, 32 k-points): from 47 min (9 steps) to 65 min (11 steps) on 32 vCPUs, summing to 3.5 h.", "VASP, MS2 relaxation in a fixed cell for the elastic constants (42 atoms, 32 k-points, 6 steps): 25 min on 16 vCPUs (Intel Xeon).", "Together these used 118 vCPU-hours."]}}